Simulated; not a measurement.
{"formula": "Mg2FeWO6", "space_group": "P2_1/c", "property": "magnetic ordering temperature, exchange couplings and magnons", "method": {"name": "r²SCAN+U (U = 2.5 eV on Fe and 3 eV on W) fit to collinear orders' energies, with a classical Monte Carlo", "program": "The DFT code and UppASD 6.0.2", "known_error": "On oxides and fluorides with a U it was mostly too low, and came within a quarter of the measured ordering temperature for 7 of 9 in our first test but only 1 of 11 in a second, where it gave 0.1 to 2 times the measured one, and it was far too high for a ferromagnetic iodide."}, "notes": ["The couplings are from the energies of collinear orders, with the relaxed crystal held. 18 runs were made, in cells of up to 40 atoms. The k-meshes have 24 to 54 points.", "The magnons are from linear spin-wave theory without anisotropy.", "The Curie–Weiss temperature is much rougher than an ordering temperature, and can have the wrong sign where couplings compete.", "A coupling's neighbours are the number of such pairs that an atom of its first site has, on average.", "With the same couplings, quantum spins S would have mean-field and Curie–Weiss temperatures (S + 1)/S times as large as these classical ones.", "With a U the couplings and magnons may still be too strong. Classical spins order too low, which can hide that in the temperature.", "The values leave out spin–orbit coupling.", "The remaining notes are on the crystal's structure and ground state.", "In our tests on oxides, the gap in r²SCAN with a U missed measured ones by 0.5 eV on average, and was about as often too wide as too narrow.", "r²SCAN+U can choose the wrong magnetic order, or give one to a crystal that really has none."], "caution": "The crystal's structure or ground state is in some doubt; see the notes after the results.", "structure": {"cell": {"a": 5.136, "b": 5.269, "c": 9.315, "beta": 123.26}, "sites": [["Mg", "4e", 0.2281, 0.0417, 0.7265], ["Fe", "2a", 0, 0, 0], ["W", "2d", 0.5, 0, 0.5], ["O", "4e", 0.147, 0.0982, 0.2771], ["O", "4e", 0.2257, 0.6765, 0.0444], ["O", "4e", 0.438, 0.2051, 0.0984]], "relaxed_in": "r²SCAN+U (U = 2.5 eV on Fe and 3 eV on W)", "starting_structure": "a calculated one from the Materials Project"}, "values": {"neel_temperature_K": 14, "mean_field_temperature_K": 19, "curie_weiss_temperature_K": -24, "model_keeps_the_order": true, "magnon_bandwidth_meV": 2.8, "fastest_magnon_speed_km_per_s": 1.8, "slowest_magnon_speed_km_per_s": 1.4, "mean_spins_with_what_they_induce_μB": {"Fe": 4.0}, "chief_couplings": [{"pair": "Fe–Fe", "distance_Å": 5.14, "neighbours": 2, "spins": "opposed", "J_meV": -0.47}, {"pair": "Fe–Fe", "distance_Å": 5.27, "neighbours": 2, "spins": "parallel", "J_meV": -0.24}, {"pair": "Fe–Fe", "distance_Å": 5.36, "neighbours": 4, "spins": "opposed", "J_meV": -0.31}, {"pair": "Fe–Fe", "distance_Å": 5.36, "neighbours": 4, "spins": "parallel", "J_meV": -0.05}, {"pair": "Fe–Fe", "distance_Å": 7.36, "neighbours": 2, "spins": "opposed", "J_meV": -1.22}, {"pair": "Fe–Fe", "distance_Å": 7.79, "neighbours": 2, "spins": "opposed", "J_meV": -0.46}]}, "ground_state": {"method": "r²SCAN+U", "program": "dft", "energy_above_hull_meV_per_atom": 67, "magnetic_order": "antiferromagnetic"}, "notes_on_the_results": {"notes": ["They are fitted to E = −Σ J e·e over pairs of unit vectors, so a positive J favours parallel spins. There are 7 couplings, out to 9.3 Å, which take in those of longer bonds. Of the couplings, 1 is too small to tell from none, and taken as none. The fit has no separate term for 5 bonds within that reach. The fit misses the energies by 0.01 meV per spin, where those energies span 5.5 meV per spin.", "All of one atom's couplings add up to: Fe +4.86 meV. In such a sum each counts as positive where it favours this order. In the model, parallel spins lie 5.5 meV per spin above this order, with the structure held.", "In the model this order is stable against every small turn, so no spiral, canting or other order lies lower.", "The remaining notes are on the crystal's structure and ground state.", "Another structure of this formula, one from the Materials Project in space group P1, lies 37 meV per atom below the crystal.", "The lowest calculated mixture of competing phases rests on the fitted energy of Fe, with which that metal's compounds are usually off by 0.1 eV for each of its atoms, and seldom by over 0.3. Alloys and other metal-rich compounds of Fe are left out in r²SCAN+U, and one of them might lower the mixture."]}, "run_times": {"this_property": ["r²SCAN+U single point, 17 runs (spin-polarised): from 14 s to 43 s (both of those: 40 atoms, 24 k-points) on 16 vCPUs (AMD EPYC), summing to 6.9 min.", "r²SCAN+U single point (20 atoms, 54 k-points, spin-polarised): 25 s on 4 vCPUs (AMD EPYC).", "UppASD, classical Heisenberg Monte Carlo temperature scan with the model's ground state and spin waves (4 spins and 32 couplings per cell, supercells of some thousands of spins): 15 s on 16 vCPUs (Intel Xeon).", "Together these used 1.9 vCPU-hours."]}}